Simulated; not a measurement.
{"formula": "Hf2InP", "space_group": "R3m", "property": "electric field gradients and quadrupole couplings", "method": {"name": "r²SCAN", "program": "dft", "known_error": "In our tests on 74 crystals, 83 quadrupole couplings of various elements lay typically 10% from the measured ones, and within 25% four times in five, though small ones can be far off."}, "notes": ["The gradients are for atoms at rest. Vzz is the tensor's principal value of largest size. A coupling is the size of eQVzz/h, for the isotope's tabulated quadrupole moment Q (Stone, IAEA, INDC(NDS)-0833, 2021). A site's number counts its element's sites in the structure's order.", "Spin–orbit coupling is left out, which can move the gradients at and beside Hf and In. In our tests it moved some heavy elements' by next to nothing, and Bi's in Bi₂Se₃ by over half."], "caution": "Some of these results are doubtful; see the notes after them.", "structure": {"cell": {"a": 3.527, "c": 22.973}, "sites": [["Hf", "3a", 0, 0, 0], ["Hf", "3a", 0, 0, 0.2047], ["In", "3a", 0, 0, 0.4351], ["P", "3a", 0, 0, 0.6027]], "relaxed_in": "r²SCAN", "starting_structure": "a calculated one from the Alexandria database"}, "values": {"sites": {"Hf1": {"Vzz_1e21_V_per_m2": 5.59, "asymmetry": 0.0, "isotope": "177Hf", "quadrupole_coupling_size_MHz": 456, "highest_NQR_line_MHz": 97.6}, "Hf2": {"Vzz_1e21_V_per_m2": 3.78, "asymmetry": 0.0, "isotope": "177Hf", "quadrupole_coupling_size_MHz": 308, "highest_NQR_line_MHz": 65.9}, "In": {"Vzz_1e21_V_per_m2": -21.7, "asymmetry": 0.0, "Vzz_axis": "along c", "isotope": "115In", "quadrupole_coupling_size_MHz": 404, "highest_NQR_line_MHz": 67.4}, "P": {"Vzz_1e21_V_per_m2": 0.86, "asymmetry": 0.0}}}, "ground_state": {"method": "r²SCAN", "program": "dft", "energy_above_hull_meV_per_atom": 60, "magnetic_order": "none"}, "notes_on_the_results": {"notes": ["By Löwdin's projections, In's p orbital along the axis of Vzz holds 1.00 electrons, and the two across it 0.64 each on average. These counts move charge from anions to cations, so they compare only between sites with like neighbours, and to about 0.03 electron. In our tests such counts followed large changes of a gradient, but not always those of about 10%.", "At Hf1, Hf2 and P, a coarser mesh of k-points may change the gradient by up to a quarter, or by 0.04 × 10²¹ V/m² where it is small."]}, "run_times": {"this_property": ["r²SCAN single point with electric field gradients, 2 runs (4 atoms): 18 s (6,125 k-points) and 46 s (16,000 k-points) on 16 vCPUs (AMD EPYC).", "r²SCAN single point (4 atoms, 2,700 k-points): 50 s on 4 vCPUs (AMD EPYC).", "Together these used 20 vCPU-minutes."]}}